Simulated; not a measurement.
{"formula": "La3Au3Bi4", "space_group": "I-43d", "property": "piezoelectric response", "method": {"name": "r²SCAN+rVV10, from the Berry phases and stresses of strained cells, the Born charges and the vibrations at Γ, at 0 K, with the response to a field in r²SCAN", "program": "dft", "known_error": "In our tests of r²SCAN on three crystals like wurtzite, d₃₃ was 2 to 20% from the measured one, and a soft crystal's coefficients, or those whose electrons' and atoms' parts largely cancel, can be much further off."}, "notes": ["The coefficients are the independent ones of one domain, in Voigt's notation, with x along a and y in the plane of a and b. e is for a held strain, and d for a free crystal. Both change sign in the inverted crystal.", "The remaining notes are on the crystal's structure and ground state.", "The ground state's band edges weren't searched for again with spin–orbit coupling, so its gap with that may be too wide. The ground state's two gaps alone don't show whether spin–orbit coupling has inverted the bands.", "Without spin–orbit coupling, the gap in r²SCAN+rVV10 of a compound of Pb, Bi or Po can be far wider than the real one, as it is in PbTe and Bi₂Te₃.", "With spin–orbit coupling a gap in r²SCAN+rVV10 is usually too narrow, unless the bands are inverted, so it needn't be nearer the real one than the gap without."], "caution": "Some of these results are doubtful; see the notes after them.", "structure": {"cell": {"a": 10.334}, "sites": [["La", "12a", 0.375, 0, 0.25], ["Au", "12b", 0.875, 0, 0.25], ["Bi", "16c", 0.0874, 0.0874, 0.0874]], "relaxed_in": "r²SCAN+rVV10", "starting_structure": "a calculated one from the Materials Project"}, "values": {"largest_longitudinal_e_C_per_m2": 0.45, "largest_longitudinal_d_pC_per_N": 5.5, "largest_shear_d_pC_per_N": 9.5, "size_of_hydrostatic_d_pC_per_N": 0.0, "largest_longitudinal_g_mV_m_per_N": 18.1, "largest_thickness_coupling_k2_percent": 0.5, "largest_shear_thickness_coupling_k2_percent": 1.2, "largest_clamped_film_e31f_C_per_m2": 0.42, "largest_harvesting_figure_GPa": 0.59, "e_C_per_m2": {"e14": -0.39}, "d_pC_per_N": {"d14": -9.5}, "elastic_constants_GPa": {"C11": 122, "C12": 51.0, "C44": 41.0}}, "ground_state": {"method": "r²SCAN+rVV10", "program": "dft", "energy_above_hull_meV_per_atom": 0, "magnetic_order": "none"}, "notes_on_the_results": {"notes": ["The longitudinal e is largest in size along [111], at −0.45 C/m². Of that, −0.15 comes from the electrons with the atoms held, and −0.30 from the atoms' shifts, to which the vibration at 112 cm⁻¹ (76% La and 16% Bi, by kinetic energy) gives −0.32.", "A plate's most nearly longitudinal thickness vibration has a coupling k² of up to 0.5%, with the plate's normal along [111]. Along it, the static permittivity with the cell held is 33.8, and the stiffness against stretching is 129 GPa. A shear thickness vibration's k² is up to 1.2%, with the normal along [110]. Its motion is along (x, y, z) = (0.00, 0.00, 1.00), with an e of 0.39 C/m² in size and a stiffness at zero field of 41.0 GPa. The static permittivity along that normal is 33.8.", "In a film that its substrate holds in the plane, the transverse coefficient e₃₁,f, which is the charge on its faces for a stretch in the plane, is up to 0.42 C/m² in size, with the film's normal along (x, y, z) = (0.45, 0.45, 0.77). With that normal, e₃₁,f is +0.42 C/m² for a stretch along (x, y, z) = (0.71, −0.71, 0.00), against +0.20 for one across that. Of the +0.42, +0.14 comes from the electrons with the atoms held, and +0.28 from the atoms' shifts, to which the vibration at 112 cm⁻¹ (76% La and 16% Bi, by kinetic energy) gives +0.30. The harvesting figure e₃₁,f²/ε is up to 0.59 GPa, with the normal along (x, y, z) = (0.45, 0.45, 0.77), where the film's relative permittivity is 34.0.", "In size, the largest longitudinal d is 5.5 pC/N, along [111]. The largest voltage coefficient g of a plate with electrodes on its faces, which is d over the free crystal's permittivity, both along its normal, is 18.1 mV m/N, along [111]. The largest shear coefficient of any cut is 9.5 pC/N in size, with the field along [001], and the shear in the plane normal to the field. The crystal isn't polar, so an equal pressure on all sides gives no polarisation.", "Spin–orbit coupling may invert the bands, and these values, which leave it out, could then be far off."]}, "run_times": {"this_property": ["r²SCAN+rVV10 finite-difference Γ-point phonons with their ground state (20 atoms, 5×5×5 k-mesh): 7.5 min on 16 vCPUs (AMD EPYC).", "r²SCAN DFPT permittivity and Born charges with their ground state (20 atoms, 5×5×5 k-mesh, further k-points of its own for the field's response): 3.4 min on 16 vCPUs (AMD EPYC).", "r²SCAN+rVV10 single point with Berry-phase polarisation, 3 runs (20 atoms, 5×5×5 k-mesh): 1.8 to 3.3 min each on 16 vCPUs, summing to 8.2 min.", "Together these used 5.1 vCPU-hours."]}}